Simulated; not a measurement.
{"material": "amorphous Zr₀.₉Dy₀.₁O₁.₉₅ on GaN", "family": "amorphous insulators on GaN and silicon carbide", "design": {"channel": "GaN", "host": "Zr", "guest": "Dy", "share": 0.1, "nitrogen": 0}, "what": "one cell of amorphous Zr₀.₉Dy₀.₁O₁.₉₅", "formula": "Dy4Zr31O68", "method": "Quenched from the melt with the learned potential PET-MAD, which also gave the vibrations, and relaxed with its cell in r²SCAN (our DFT code). The gap with vibrations is from one snapshot, so its difference from the gap at rest is noisy. A gap is at Γ. It passes over one filled level for every 20 anions, and up to as many empty ones that are spread over fewer than ten atoms. The optical permittivity is from r²SCAN in VASP.", "check_against_measurements": {"summary": "Barriers for holes were compared with 18 photoemission values from three groups, mostly of simple oxides on GaN. A change of insulator within one group's values was 0.63 eV off, against 1.03 eV for predicting no change, but among the metal oxides alone it was hardly better than predicting no change. Barriers for electrons failed the same check (1.6 eV off, no better than no change), and oxynitrides, the interface's own dipole and the other properties are unchecked.", "properties": {"barrier for holes": {"bar": "missed, with an error in a change of 0.63 eV, where 0.5 was allowed and predicting no change gives 1.03", "least_change_taken_as_resolved": "0.65 eV"}}, "failed": {"barrier for electrons": "an error in a change of 1.63 eV, against a bar of 0.50 and 1.60 for predicting no change"}}, "known_limit": "Against 12 measured cases on GaN and SiC, ten of this method's conduction edges were within about 0.8 eV, as often high as low. MgO's was about 3 eV too low, and that of an oxide of Al and Ti 1.5 eV too high. So a change in the barrier for electrons between insulators was no better than predicting none. Where our DFT code holds a lanthanide's 4f shell in the core, it uses pslibrary's PAW files with an added f projector. That projector was set by agreement with VASP, so a repeat in VASP isn't wholly independent.", "caveats": ["The learned potential treated Dy as Y. DFT has Dy with its 4f shell in the core, so the edges leave out any 4f levels.", "By our own rule, a cell is partly crystallised if its cations' strongest Bragg peak is over half a perfect crystal's. Glassy ones have 0.15 to 0.4 of it, and some lie between.", "The hybrid's gaps of these glasses can miss those of real films by about 2 eV either way. Silica's is 9.9 eV against a measured 8.9 (Afanas'ev and Stesmans, 2000), and MgO's barriers on GaN are 2.3 eV for holes and 0.1 for electrons, against a measured 1.2 and 2.8 (Supardan and colleagues, 2019)."], "quench_ps": 13.8, "partly_crystallised": false, "density_g_cm3": 5.523, "optical_permittivity_zz": 4.34, "gap_ev": {"r2scan": 4.216, "hse06": 5.29, "dielectric_dependent_pbe0": 5.87, "dielectric_dependent_pbe0_with_vibrations": 5.68}, "cations": {"Dy": {"anions_around": 7.75, "median_bond_angstrom": 2.342}, "Zr": {"anions_around": 6.323, "median_bond_angstrom": 2.115}}, "largest_force_left_ev_angstrom": 0.059, "structure_from_learned_potential": {"lattice_angstrom": [[11.161, 0.0, 0.0], [0.0, 11.161, 0.0], [0.0, 0.0, 11.161]], "sites_fractional": [["O", 0.7965, 0.918, 0.3215], ["Zr", 0.9978, 0.4632, 0.524], ["Zr", 0.2519, 0.7887, 0.1135], ["Zr", 0.9364, 0.2801, 0.2649], ["O", 0.5372, 0.5604, 0.9938], ["O", 0.4932, 0.7603, 0.4091], ["O", 0.9747, 0.764, 0.2855], ["Zr", 0.1405, 0.6761, 0.7362], ["Zr", 0.8147, 0.1511, 0.0316], ["Zr", 0.9573, 0.5016, 0.9637], ["O", 0.7227, 0.0227, 0.124], ["O", 0.3778, 0.1628, 0.8007], ["Zr", 0.3048, 0.44, 0.6804], ["Zr", 0.4109, 0.2094, 0.191], ["O", 0.7659, 0.247, 0.1881], ["O", 0.2394, 0.1911, 0.1016], ["O", 0.8531, 0.9738, 0.5357], ["O", 0.7111, 0.2454, 0.9268], ["Zr", 0.2825, 0.2597, 0.9199], ["O", 0.9785, 0.7858, 0.7683], ["Zr", 0.6999, 0.0987, 0.3139], ["Dy", 0.0419, 0.222, 0.7306], ["O", 0.9371, 0.3576, 0.856], ["O", 0.4241, 0.8155, 0.1707], ["O", 0.2008, 0.8511, 0.7638], ["O", 0.1881, 0.3427, 0.787], ["O", 0.0405, 0.0247, 0.6982], ["Zr", 0.3999, 0.9352, 0.3357], ["O", 0.0337, 0.8346, 0.5008], ["Zr", 0.6651, 0.4039, 0.2761], ["O", 0.8435, 0.1952, 0.7129], ["O", 0.0011, 0.999, 0.2052], ["Zr", 0.7282, 0.5505, 0.5517], ["O", 0.3052, 0.6028, 0.77], ["O", 0.5108, 0.4771, 0.2444], ["O", 0.9736, 0.2184, 0.09], ["O", 0.7675, 0.9119, 0.7354], ["Zr", 0.0599, 0.9342, 0.844], ["O", 0.1316, 0.1279, 0.8976], ["O", 0.3204, 0.3392, 0.2982], ["O", 0.0054, 0.4579, 0.1439], ["O", 0.924, 0.0053, 0.9728], ["Zr", 0.4148, 0.7401, 0.5727], ["O", 0.5536, 0.002, 0.9417], ["O", 0.6617, 0.5116, 0.7042], ["O", 0.7548, 0.6224, 0.3562], ["Dy", 0.191, 0.9527, 0.5821], ["O", 0.0451, 0.5514, 0.3674], ["O", 0.4544, 0.2464, 0.0144], ["Dy", 0.871, 0.8642, 0.1299], ["O", 0.6821, 0.7653, 0.1762], ["O", 0.1651, 0.6498, 0.1845], ["Zr", 0.9674, 0.9674, 0.3836], ["O", 0.6139, 0.4416, 0.4499], ["O", 0.0792, 0.305, 0.5491], ["O", 0.6576, 0.7971, 0.9611], ["O", 0.5816, 0.9486, 0.3015], ["O", 0.8909, 0.67, 0.0705], ["O", 0.8597, 0.4152, 0.3543], ["Zr", 0.4243, 0.4627, 0.4047], ["O", 0.5695, 0.2352, 0.2823], ["O", 0.2526, 0.1369, 0.5977], ["O", 0.8436, 0.4092, 0.6061], ["O", 0.7554, 0.5023, 0.1515], ["O", 0.1388, 0.5287, 0.6213], ["Zr", 0.9024, 0.5911, 0.2461], ["Zr", 0.741, 0.0777, 0.6356], ["Zr", 0.8769, 0.8078, 0.6159], ["Zr", 0.5661, 0.9071, 0.1037], ["O", 0.3594, 0.1161, 0.3698], ["O", 0.4318, 0.0357, 0.1634], ["Zr", 0.6705, 0.7843, 0.3632], ["Zr", 0.5434, 0.1739, 0.8655], ["O", 0.787, 0.5254, 0.902], ["Zr", 0.214, 0.2205, 0.4397], ["O", 0.3614, 0.3314, 0.5319], ["Zr", 0.6954, 0.6236, 0.026], ["O", 0.2666, 0.4369, 0.0501], ["O", 0.3896, 0.9365, 0.5255], ["Zr", 0.1437, 0.7102, 0.3789], ["O", 0.9092, 0.6265, 0.5766], ["O", 0.1474, 0.9104, 0.0222], ["Zr", 0.372, 0.5456, 0.9424], ["O", 0.5729, 0.0378, 0.7152], ["O", 0.1131, 0.0667, 0.4237], ["O", 0.4, 0.3994, 0.8302], ["O", 0.4954, 0.7772, 0.7246], ["O", 0.1049, 0.314, 0.3098], ["O", 0.2348, 0.7428, 0.547], ["Zr", 0.0996, 0.0835, 0.0758], ["O", 0.4179, 0.5588, 0.5629], ["O", 0.7107, 0.7473, 0.5479], ["O", 0.3179, 0.7105, 0.9774], ["Zr", 0.6062, 0.8801, 0.8074], ["Zr", 0.7584, 0.3681, 0.771], ["Dy", 0.4491, 0.1397, 0.5873], ["O", 0.079, 0.5927, 0.8812], ["O", 0.6116, 0.2584, 0.716], ["O", 0.6388, 0.1126, 0.487], ["O", 0.8738, 0.1425, 0.3659], ["O", 0.2758, 0.5624, 0.3579], ["O", 0.2333, 0.8539, 0.3059], ["Zr", 0.1894, 0.4623, 0.2192]]}, "structure_after_r2scan": {"lattice_angstrom": [[11.351, -0.113, 0.277], [-0.113, 10.966, -0.002], [0.277, -0.002, 11.037]], "sites_fractional": [["O", 0.7943, 0.9231, 0.3198], ["Zr", 0.0013, 0.4507, 0.5153], ["Zr", 0.2649, 0.7998, 0.1107], ["Zr", 0.9416, 0.2873, 0.2647], ["O", 0.5384, 0.5604, 0.9828], ["O", 0.4952, 0.76, 0.4203], ["O", 0.9721, 0.7711, 0.2867], ["Zr", 0.1268, 0.6712, 0.7259], ["Zr", 0.8279, 0.1719, 0.0185], ["Zr", 0.945, 0.4997, 0.9742], ["O", 0.727, 0.0296, 0.114], ["O", 0.3814, 0.1667, 0.796], ["Zr", 0.2944, 0.4395, 0.6746], ["Zr", 0.4126, 0.2075, 0.1909], ["O", 0.7767, 0.2545, 0.1871], ["O", 0.2405, 0.1944, 0.1069], ["O", 0.8527, 0.9731, 0.5373], ["O", 0.6942, 0.243, 0.933], ["Zr", 0.2839, 0.2662, 0.9193], ["O", 0.9752, 0.7834, 0.7702], ["Zr", 0.7052, 0.1004, 0.3084], ["Dy", 0.0371, 0.2191, 0.7454], ["O", 0.9151, 0.3273, 0.8968], ["O", 0.4321, 0.8068, 0.1792], ["O", 0.1978, 0.8469, 0.7574], ["O", 0.1814, 0.3464, 0.7963], ["O", 0.0405, 0.0236, 0.702], ["Zr", 0.4034, 0.9327, 0.3385], ["O", 0.0319, 0.8362, 0.5002], ["Zr", 0.6697, 0.4052, 0.2758], ["O", 0.8415, 0.1873, 0.7238], ["O", 0.0013, 0.998, 0.2036], ["Zr", 0.7364, 0.5401, 0.547], ["O", 0.2909, 0.6089, 0.7622], ["O", 0.524, 0.4845, 0.2397], ["O", 0.9856, 0.2201, 0.0966], ["O", 0.7617, 0.9086, 0.7374], ["Zr", 0.063, 0.9301, 0.847], ["O", 0.1417, 0.1273, 0.8972], ["O", 0.3192, 0.343, 0.2926], ["O", 0.0089, 0.4606, 0.1487], ["O", 0.9308, 0.0134, 0.9715], ["Zr", 0.4027, 0.7412, 0.5845], ["O", 0.542, 0.9896, 0.9421], ["O", 0.6642, 0.502, 0.7021], ["O", 0.7506, 0.621, 0.3515], ["Dy", 0.1851, 0.9535, 0.5769], ["O", 0.0473, 0.5587, 0.3613], ["O", 0.4503, 0.2467, 0.0103], ["Dy", 0.8697, 0.8712, 0.126], ["O", 0.6839, 0.765, 0.1778], ["O", 0.1739, 0.6589, 0.1801], ["Zr", 0.9655, 0.9686, 0.3826], ["O", 0.6099, 0.4405, 0.4504], ["O", 0.0813, 0.2982, 0.565], ["O", 0.6609, 0.7944, 0.9618], ["O", 0.5826, 0.9511, 0.3], ["O", 0.8951, 0.6736, 0.0702], ["O", 0.8571, 0.4212, 0.3635], ["Zr", 0.4243, 0.4691, 0.3978], ["O", 0.5713, 0.2342, 0.2717], ["O", 0.251, 0.1378, 0.5995], ["O", 0.8509, 0.4013, 0.6131], ["O", 0.7682, 0.498, 0.1442], ["O", 0.1365, 0.5239, 0.6101], ["Zr", 0.9051, 0.5983, 0.2491], ["Zr", 0.7356, 0.0782, 0.6366], ["Zr", 0.8756, 0.8053, 0.6191], ["Zr", 0.5723, 0.9051, 0.1059], ["O", 0.3601, 0.1162, 0.3712], ["O", 0.4271, 0.0289, 0.1627], ["Zr", 0.6693, 0.785, 0.3678], ["Zr", 0.54, 0.1623, 0.8676], ["O", 0.7868, 0.5261, 0.8987], ["Zr", 0.2143, 0.2218, 0.4433], ["O", 0.3604, 0.3329, 0.5266], ["Zr", 0.6908, 0.6202, 0.0294], ["O", 0.2723, 0.4476, 0.0451], ["O", 0.3861, 0.9366, 0.5332], ["Zr", 0.1431, 0.7159, 0.3786], ["O", 0.9142, 0.6222, 0.5737], ["O", 0.1498, 0.908, 0.0207], ["Zr", 0.3768, 0.5568, 0.9292], ["O", 0.5669, 0.0256, 0.7122], ["O", 0.1108, 0.0704, 0.4216], ["O", 0.3947, 0.4066, 0.8181], ["O", 0.4955, 0.7563, 0.729], ["O", 0.0973, 0.3333, 0.3358], ["O", 0.227, 0.7425, 0.5429], ["Zr", 0.1051, 0.0838, 0.0761], ["O", 0.4088, 0.56, 0.5588], ["O", 0.7176, 0.7405, 0.5478], ["O", 0.3374, 0.7279, 0.9694], ["Zr", 0.6005, 0.8682, 0.8076], ["Zr", 0.753, 0.3609, 0.7764], ["Dy", 0.4464, 0.1375, 0.5897], ["O", 0.0648, 0.5775, 0.8714], ["O", 0.6186, 0.246, 0.7134], ["O", 0.6425, 0.1131, 0.4844], ["O", 0.8758, 0.1456, 0.3635], ["O", 0.2784, 0.5679, 0.3521], ["O", 0.2357, 0.8635, 0.3067], ["Zr", 0.1918, 0.4703, 0.2195]]}, "run_times": ["r²SCAN and HSE06 on the channel's crystal in our DFT code (4 atoms): 11 s on 16 vCPUs (Intel Xeon).", "melt, quench and vibrations of the glass with PET-MAD, 6 runs (103 atoms): 957 to 1,817 s each on 4 vCPUs (AMD EPYC, Intel Xeon).", "r²SCAN relaxation of the glass in our DFT code, 6 runs (103 atoms): 109 to 394 s each on 16 vCPUs (AMD EPYC, Intel Xeon).", "levels of the glass in our DFT code, once with HSE06 and twice with dielectric-dependent PBE0, 6 runs (103 atoms): 258 to 409 s each on 16 vCPUs (AMD EPYC, Intel Xeon).", "melt and quench of the insulator on the channel with PET-MAD, 10 runs (283 atoms): 874 to 2,782 s each on 16 vCPUs (AMD EPYC, Intel Xeon).", "r²SCAN relaxation of the stack in our DFT code, 10 runs (373 atoms): 318 to 993 s each on 16 vCPUs (AMD EPYC, Intel Xeon)."]}